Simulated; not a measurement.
{"material": "amorphous B₀.₆Ge₀.₄O₁.₇ on GaN", "family": "amorphous insulators on GaN and silicon carbide", "design": {"channel": "GaN", "host": "B", "guest": "Ge", "share": 0.4, "nitrogen": 0}, "what": "one cell of amorphous B₀.₆Ge₀.₄O₁.₇", "formula": "B28Ge19O80", "method": "Quenched from the melt with the learned potential PET-MAD, which also gave the vibrations, and relaxed with its cell in r²SCAN (our DFT code). The gap with vibrations is from one snapshot, so its difference from the gap at rest is noisy. A gap is at Γ. It passes over one filled level for every 20 anions, and up to as many empty ones that are spread over fewer than ten atoms. The optical permittivity is from r²SCAN in VASP.", "check_against_measurements": {"summary": "Barriers for holes were compared with 18 photoemission values from three groups, mostly of simple oxides on GaN. A change of insulator within one group's values was 0.63 eV off, against 1.03 eV for predicting no change, but among the metal oxides alone it was hardly better than predicting no change. Barriers for electrons failed the same check (1.6 eV off, no better than no change), and oxynitrides, the interface's own dipole and the other properties are unchecked.", "properties": {"barrier for holes": {"bar": "missed, with an error in a change of 0.63 eV, where 0.5 was allowed and predicting no change gives 1.03", "least_change_taken_as_resolved": "0.65 eV"}}, "failed": {"barrier for electrons": "an error in a change of 1.63 eV, against a bar of 0.50 and 1.60 for predicting no change"}}, "known_limit": "Against 12 measured cases on GaN and SiC, ten of this method's conduction edges were within about 0.8 eV, as often high as low. MgO's was about 3 eV too low, and that of an oxide of Al and Ti 1.5 eV too high. So a change in the barrier for electrons between insulators was no better than predicting none.", "caveats": ["By our own rule, a cell is partly crystallised if its cations' strongest Bragg peak is over half a perfect crystal's. Glassy ones have 0.15 to 0.4 of it, and some lie between.", "The hybrid's gaps of these glasses can miss those of real films by about 2 eV either way. Silica's is 9.9 eV against a measured 8.9 (Afanas'ev and Stesmans, 2000), and MgO's barriers on GaN are 2.3 eV for holes and 0.1 for electrons, against a measured 1.2 and 2.8 (Supardan and colleagues, 2019)."], "quench_ps": 13.8, "partly_crystallised": false, "density_g_cm3": 2.432, "optical_permittivity_zz": 2.149, "gap_ev": {"r2scan": 5.093, "hse06": 6.321, "dielectric_dependent_pbe0": 9.432, "dielectric_dependent_pbe0_with_vibrations": 8.652}, "cations": {"B": {"anions_around": 2.964, "median_bond_angstrom": 1.368}, "Ge": {"anions_around": 4.0, "median_bond_angstrom": 1.745}}, "largest_force_left_ev_angstrom": 0.033, "structure_from_learned_potential": {"lattice_angstrom": [[12.649, 0.0, 0.0], [0.0, 12.649, 0.0], [0.0, 0.0, 12.649]], "sites_fractional": [["O", 0.241, 0.5639, 0.6522], ["O", 0.0757, 0.7858, 0.4825], ["O", 0.6632, 0.282, 0.9861], ["O", 0.9853, 0.8331, 0.6399], ["B", 0.8247, 0.8331, 0.3925], ["Ge", 0.0036, 0.4359, 0.17], ["O", 0.9294, 0.0864, 0.4872], ["B", 0.6086, 0.4949, 0.0565], ["B", 0.6505, 0.5851, 0.3896], ["O", 0.2574, 0.244, 0.9519], ["O", 0.6673, 0.3903, 0.6588], ["O", 0.296, 0.7459, 0.1405], ["Ge", 0.8911, 0.797, 0.734], ["B", 0.7326, 0.8021, 0.5767], ["O", 0.1043, 0.147, 0.5082], ["B", 0.3756, 0.3452, 0.7713], ["O", 0.8305, 0.7434, 0.332], ["O", 0.0891, 0.8219, 0.125], ["O", 0.4275, 0.8025, 0.4657], ["B", 0.7128, 0.8126, 0.0841], ["O", 0.8028, 0.8218, 0.4975], ["O", 0.2551, 0.139, 0.3408], ["O", 0.1074, 0.6911, 0.6417], ["B", 0.8426, 0.1408, 0.192], ["O", 0.1982, 0.1002, 0.7205], ["O", 0.5834, 0.229, 0.1822], ["B", 0.3434, 0.4258, 0.2824], ["O", 0.7002, 0.2537, 0.7783], ["O", 0.2625, 0.9552, 0.4784], ["O", 0.238, 0.9318, 0.2544], ["O", 0.3671, 0.6856, 0.9786], ["B", 0.2814, 0.3208, 0.595], ["Ge", 0.7805, 0.0047, 0.0182], ["O", 0.1957, 0.7597, 0.9799], ["O", 0.3863, 0.9067, 0.6594], ["O", 0.5814, 0.5732, 0.9877], ["B", 0.7338, 0.3121, 0.6949], ["Ge", 0.5619, 0.7829, 0.4392], ["O", 0.8791, 0.2372, 0.9186], ["O", 0.2295, 0.9126, 0.7679], ["O", 0.2031, 0.6472, 0.4863], ["O", 0.7764, 0.076, 0.1362], ["B", 0.3648, 0.2543, 0.9447], ["O", 0.9831, 0.3884, 0.0422], ["Ge", 0.1953, 0.8067, 0.2143], ["O", 0.3562, 0.3211, 0.2583], ["O", 0.8471, 0.9273, 0.3476], ["O", 0.7821, 0.8209, 0.1669], ["Ge", 0.4343, 0.73, 0.8659], ["O", 0.53, 0.4239, 0.0785], ["Ge", 0.5917, 0.0186, 0.4152], ["O", 0.482, 0.0231, 0.499], ["B", 0.1893, 0.2087, 0.0287], ["O", 0.8397, 0.6437, 0.1761], ["B", 0.09, 0.1161, 0.7449], ["B", 0.9439, 0.8896, 0.9318], ["O", 0.7093, 0.4829, 0.0953], ["O", 0.5656, 0.7392, 0.9061], ["O", 0.4298, 0.1195, 0.2174], ["O", 0.7108, 0.0527, 0.4779], ["O", 0.3903, 0.8574, 0.8386], ["O", 0.7269, 0.0768, 0.9137], ["O", 0.2196, 0.1806, 0.1284], ["B", 0.1855, 0.6331, 0.5927], ["B", 0.8625, 0.3307, 0.5523], ["O", 0.1757, 0.3274, 0.6116], ["O", 0.0263, 0.194, 0.7125], ["B", 0.5309, 0.1528, 0.2373], ["Ge", 0.6716, 0.419, 0.5233], ["O", 0.4468, 0.5151, 0.5772], ["O", 0.9668, 0.3225, 0.5258], ["O", 0.8365, 0.1452, 0.2998], ["Ge", 0.7443, 0.2125, 0.9], ["Ge", 0.8269, 0.0531, 0.4012], ["O", 0.4201, 0.6635, 0.7455], ["B", 0.336, 0.8928, 0.7529], ["B", 0.2856, 0.7307, 0.0334], ["B", 0.1675, 0.4707, 0.2151], ["O", 0.0979, 0.5431, 0.1694], ["O", 0.4281, 0.2338, 0.0298], ["O", 0.0711, 0.0143, 0.383], ["O", 0.6934, 0.5223, 0.3131], ["O", 0.3231, 0.3391, 0.4967], ["O", 0.3507, 0.3027, 0.6762], ["O", 0.4092, 0.2815, 0.8514], ["B", 0.1731, 0.0011, 0.7626], ["Ge", 0.7789, 0.5239, 0.2058], ["O", 0.0682, 0.0193, 0.795], ["B", 0.0337, 0.0824, 0.4586], ["Ge", 0.2086, 0.0119, 0.3632], ["O", 0.0302, 0.8272, 0.9449], ["O", 0.3769, 0.4519, 0.7886], ["O", 0.1149, 0.3755, 0.2352], ["Ge", 0.5508, 0.2889, 0.0639], ["O", 0.6264, 0.7889, 0.5614], ["O", 0.2701, 0.4897, 0.2347], ["O", 0.0862, 0.1958, 0.9969], ["O", 0.6934, 0.8982, 0.023], ["O", 0.9127, 0.9632, 0.0044], ["O", 0.9155, 0.2066, 0.1464], ["O", 0.559, 0.3559, 0.4704], ["O", 0.5961, 0.6747, 0.362], ["O", 0.7656, 0.7966, 0.679], ["B", 0.1049, 0.8039, 0.0191], ["B", 0.1487, 0.7234, 0.43], ["B", 0.8185, 0.7374, 0.2247], ["O", 0.9113, 0.6623, 0.7744], ["Ge", 0.3727, 0.5479, 0.6894], ["O", 0.1653, 0.732, 0.325], ["O", 0.793, 0.3701, 0.4784], ["O", 0.4086, 0.4742, 0.3543], ["O", 0.6566, 0.5541, 0.4931], ["O", 0.8841, 0.44, 0.2369], ["O", 0.5907, 0.1092, 0.3146], ["O", 0.8977, 0.5112, 0.6444], ["B", 0.9055, 0.5841, 0.7073], ["B", 0.6047, 0.6781, 0.9855], ["O", 0.6031, 0.8907, 0.3616], ["O", 0.8798, 0.8742, 0.8453], ["B", 0.0559, 0.7701, 0.5882], ["Ge", 0.3133, 0.1937, 0.2285], ["Ge", 0.388, 0.9236, 0.5237], ["Ge", 0.4356, 0.4182, 0.4774], ["Ge", 0.9641, 0.2521, 0.0251], ["Ge", 0.0641, 0.2513, 0.5905], ["O", 0.6652, 0.7177, 0.0657], ["O", 0.8278, 0.29, 0.6469]]}, "structure_after_r2scan": {"lattice_angstrom": [[12.447, 0.038, 0.096], [0.038, 13.101, 0.035], [0.096, 0.035, 12.407]], "sites_fractional": [["O", 0.2359, 0.5789, 0.6554], ["O", 0.071, 0.7917, 0.4771], ["O", 0.6854, 0.2728, 0.0173], ["O", 0.9747, 0.8366, 0.636], ["B", 0.8348, 0.8258, 0.3915], ["Ge", 0.0015, 0.4216, 0.1554], ["O", 0.9251, 0.084, 0.5024], ["B", 0.6019, 0.5005, 0.0576], ["B", 0.6561, 0.5867, 0.3948], ["O", 0.2741, 0.2428, 0.9456], ["O", 0.6566, 0.3936, 0.6687], ["O", 0.2939, 0.7601, 0.1319], ["Ge", 0.8801, 0.801, 0.7336], ["B", 0.7243, 0.8008, 0.5741], ["O", 0.1022, 0.1487, 0.5209], ["B", 0.3858, 0.3622, 0.7777], ["O", 0.8463, 0.7413, 0.3271], ["O", 0.0811, 0.828, 0.1189], ["O", 0.4239, 0.8033, 0.4456], ["B", 0.7167, 0.8111, 0.0827], ["O", 0.8003, 0.8088, 0.4948], ["O", 0.248, 0.1384, 0.3384], ["O", 0.0966, 0.6974, 0.6395], ["B", 0.8524, 0.1238, 0.1922], ["O", 0.2038, 0.1022, 0.7415], ["O", 0.5738, 0.2475, 0.2065], ["B", 0.3397, 0.4185, 0.2748], ["O", 0.6871, 0.2667, 0.7978], ["O", 0.2596, 0.9547, 0.4741], ["O", 0.2276, 0.9384, 0.2477], ["O", 0.3606, 0.6861, 0.9709], ["B", 0.2895, 0.3203, 0.6047], ["Ge", 0.7744, 0.0041, 0.0175], ["O", 0.1885, 0.7623, 0.9712], ["O", 0.3904, 0.8925, 0.6489], ["O", 0.5683, 0.5826, 0.9991], ["B", 0.7234, 0.3191, 0.7093], ["Ge", 0.5621, 0.7829, 0.4264], ["O", 0.8831, 0.2109, 0.9146], ["O", 0.229, 0.9152, 0.7553], ["O", 0.2032, 0.6594, 0.4842], ["O", 0.7756, 0.0698, 0.1394], ["B", 0.3823, 0.2617, 0.9468], ["O", 0.9803, 0.363, 0.0328], ["Ge", 0.1897, 0.8164, 0.2079], ["O", 0.3504, 0.3162, 0.2579], ["O", 0.8632, 0.9187, 0.3529], ["O", 0.7941, 0.8149, 0.16], ["Ge", 0.4341, 0.7297, 0.8589], ["O", 0.5291, 0.4233, 0.0708], ["Ge", 0.596, 0.0077, 0.4021], ["O", 0.4812, 0.014, 0.4845], ["B", 0.2014, 0.2033, 0.0181], ["O", 0.8445, 0.6403, 0.1717], ["B", 0.0921, 0.1158, 0.7596], ["B", 0.938, 0.8973, 0.9248], ["O", 0.7044, 0.4898, 0.0953], ["O", 0.5646, 0.7401, 0.9063], ["O", 0.4326, 0.1209, 0.2254], ["O", 0.7117, 0.034, 0.4754], ["O", 0.3856, 0.8523, 0.8335], ["O", 0.7115, 0.078, 0.9185], ["O", 0.2244, 0.1761, 0.1215], ["B", 0.1804, 0.6441, 0.592], ["B", 0.863, 0.3361, 0.5699], ["O", 0.1823, 0.3205, 0.6263], ["O", 0.0295, 0.1941, 0.7298], ["B", 0.5335, 0.1572, 0.2445], ["Ge", 0.6728, 0.4271, 0.5319], ["O", 0.4395, 0.5185, 0.5675], ["O", 0.9704, 0.3264, 0.5471], ["O", 0.8511, 0.1274, 0.3023], ["Ge", 0.7429, 0.2077, 0.9085], ["Ge", 0.8354, 0.0395, 0.4064], ["O", 0.428, 0.6649, 0.7365], ["B", 0.3359, 0.888, 0.7439], ["B", 0.2803, 0.7364, 0.0252], ["B", 0.1664, 0.4594, 0.1982], ["O", 0.0964, 0.5243, 0.1435], ["O", 0.4437, 0.2317, 0.0321], ["O", 0.067, 0.0213, 0.3924], ["O", 0.7027, 0.5229, 0.3207], ["O", 0.3284, 0.3357, 0.502], ["O", 0.3614, 0.3112, 0.6867], ["O", 0.4294, 0.3112, 0.8632], ["B", 0.1738, 0.0016, 0.765], ["Ge", 0.7802, 0.5266, 0.2036], ["O", 0.0652, 0.0165, 0.7945], ["B", 0.0313, 0.0855, 0.4723], ["Ge", 0.204, 0.0149, 0.3607], ["O", 0.0237, 0.8339, 0.9353], ["O", 0.3747, 0.4655, 0.787], ["O", 0.1131, 0.3688, 0.2272], ["Ge", 0.56, 0.2939, 0.0765], ["O", 0.6169, 0.7955, 0.5547], ["O", 0.2696, 0.4797, 0.2192], ["O", 0.0995, 0.1872, 0.9792], ["O", 0.6931, 0.8962, 0.0244], ["O", 0.9104, 0.971, 0.9975], ["O", 0.932, 0.1803, 0.1428], ["O", 0.5649, 0.3665, 0.4682], ["O", 0.6045, 0.6735, 0.3597], ["O", 0.7528, 0.797, 0.6797], ["B", 0.0977, 0.8088, 0.0111], ["B", 0.1468, 0.731, 0.4252], ["B", 0.8291, 0.7332, 0.2193], ["O", 0.9026, 0.6741, 0.7821], ["Ge", 0.3704, 0.556, 0.684], ["O", 0.1645, 0.7375, 0.3177], ["O", 0.7996, 0.381, 0.4931], ["O", 0.4036, 0.4672, 0.3471], ["O", 0.6578, 0.5583, 0.5013], ["O", 0.8814, 0.4368, 0.225], ["O", 0.6029, 0.1009, 0.3043], ["O", 0.8746, 0.5117, 0.6778], ["B", 0.889, 0.5902, 0.7279], ["B", 0.5993, 0.6822, 0.9909], ["O", 0.6085, 0.8849, 0.3454], ["O", 0.8683, 0.8823, 0.8413], ["B", 0.0475, 0.7753, 0.5844], ["Ge", 0.3133, 0.1925, 0.227], ["Ge", 0.3874, 0.9177, 0.512], ["Ge", 0.4353, 0.4184, 0.4734], ["Ge", 0.9721, 0.2303, 0.0184], ["Ge", 0.0675, 0.2505, 0.6058], ["O", 0.6644, 0.7208, 0.0681], ["O", 0.8206, 0.2945, 0.6632]]}, "run_times": ["r²SCAN and HSE06 on the channel's crystal in our DFT code (4 atoms): 11 s on 16 vCPUs (Intel Xeon).", "melt, quench and vibrations of the glass with PET-MAD, 6 runs (127 atoms): 1,217 to 2,558 s each on 4 vCPUs (AMD EPYC, Intel Xeon).", "r²SCAN relaxation of the glass in our DFT code, 6 runs (127 atoms): 387 to 857 s each on 16 vCPUs (Intel Xeon).", "levels of the glass in our DFT code, once with HSE06 and twice with dielectric-dependent PBE0, 6 runs (127 atoms): 443 to 646 s each on 16 vCPUs (Intel Xeon).", "melt and quench of the insulator on the channel with PET-MAD, 10 runs (304 atoms): 1,016 to 1,918 s each on 16 vCPUs (AMD EPYC).", "r²SCAN relaxation of the stack in our DFT code, 10 runs (394 atoms): 383 to 2,064 s each on 16 vCPUs (Intel Xeon)."]}